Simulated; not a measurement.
{"formula": "Ca3Ru2O7", "space_group": "Cmc2_1", "property": "magnetic moments under pressure", "method": {"name": "r²SCAN, from cells of slightly less and more volume with the shape and atoms relaxed, at 0 K", "program": "dft", "known_error": "In our tests of r²SCAN on three strongly magnetic metals, the net moment's fall with pressure was within 12% of the measured one in two of them, but three times too small in YFe₂, and in 29 crystals whose d ln m/d ln V was 1 or more, another meta-GGA found no magnetic order in half, and typically differed by a factor of two in the rest."}, "notes": ["The remaining notes are on the crystal's structure and ground state.", "Without a U, r²SCAN can turn an insulating oxide or halide with moments into a metal.", "r²SCAN can give a metal moments that are too large, or that the real one lacks, and can choose the wrong order."], "caution": "Some of these results are doubtful; see the notes after them.", "values": {"log_moment_slope_with_log_volume": 0.06, "hydrostatic_bulk_modulus_GPa": 166}, "structure": {"cell": {"a": 19.456, "b": 5.373, "c": 5.548}, "sites": [["Ca", "4a", 0, 0.2339, 0], ["Ca", "8b", 0.1883, 0.2431, 0.1151], ["Ru", "8b", 0.0988, 0.2525, 0.5595], ["O", "4a", 0, 0.3379, 0.5803], ["O", "8b", 0.0806, 0.052, 0.26], ["O", "8b", 0.1169, 0.4503, 0.8541], ["O", "8b", 0.1986, 0.1795, 0.5381]], "relaxed_in": "r²SCAN", "starting_structure": "a calculated one from the Materials Project"}, "ground_state": {"method": "r²SCAN", "program": "dft", "energy_above_hull_meV_per_atom": 7, "magnetic_order": "ferromagnetic", "kind_of_order_is_decided_in_this_method": false}, "notes_on_the_results": {"notes": ["With 2% less and more volume (steps of 0.02 in ln V), and the shape and atoms relaxed, in the same magnetic order, the pressure changes by +3.46 and −3.16 GPa, which is a bulk modulus of 166 GPa. Each 1% of volume changes a by 0.30%, b by 0.40% and c by 0.30%.", "The integral of the spin density's size, which is 0.34 μB per atom, changes by −0.11% when squeezed and by +0.11% when stretched, so d ln m/d ln V is 0.06. The net moment doesn't change.", "Its elastic constants didn't settle whether the structure is mechanically stable, and these results are for it with its symmetry kept.", "The remaining notes are on the crystal's structure and ground state.", "Learned potentials relaxed some other structures of this formula and put them higher, and DFT didn't calculate them, so one may still be lower.", "The magnetic order is undecided, since the lowest states are too close to rank with confidence.", "The ground state leaves out spin–orbit coupling, which is strong on Ru, and can change or remove the moments, and with them the order and any gap."]}, "run_times": {"this_property": ["r²SCAN relaxation in a fixed cell, 6 runs (24 atoms, 336 k-points, spin-polarised): from 3.0 min (5 steps) to 11 min (7 steps) on 16 vCPUs, summing to 33 min."]}}